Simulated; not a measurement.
{"formula": "Sc3Co2Si4", "space_group": "C2/m", "property": "orbital make-up of the electronic states", "method": {"name": "r²SCAN, with Löwdin's projections of the states", "program": "our DFT code", "known_error": "In our tests on 61 crystals, our DFT code and VASP agreed within 0.05 eV on a centre and 1 point on a share nine times in ten, but another choice of orbitals often changes a share by 10 to 60% of itself, and typically moves a centre by 0.1 eV, or by 0.3 for an early metal's d and 0.7 for a metal's p."}, "notes": ["Our DFT code projects the states on free atoms' orbitals, made orthogonal by Löwdin's method, and our own script averages over energy, so counts and shares are approximate.", "A shell's centre is the mean energy of the middle 80% of its filled states, over all its element's atoms, and its marks are the means around their 10% and 90% points. Its count includes its share of the bonds, so a formally empty shell has one too.", "Energies are from the Fermi level, and states are counted down to −12 eV, or −17 for Sc 3d and Si 3p. A shell may have gaps between its marks, so its centre is a mean and needn't be a level. Weight in a distant band can pull a mark far out, and the centre too.", "Densities of states are of both spins, and are converged to about 5%, except beside narrow peaks and in dips. Those at the Fermi level are averaged over about 0.1 eV, so beside a steep edge they take in its tail.", "The rest of the states lies in shells that aren't named, such as most elements' outer s, or in no orbital, as between the atoms. Most metals' empty p shells aren't projected on, so their neighbours' counts and shares take in part of that weight.", "The d shell of Sc is wide enough to take in part of the neighbours' states, so its weight in the filled states and at the Fermi level can be too high.", "The remaining notes are on the crystal's structure and ground state.", "r²SCAN puts the magnetic metals Cr, Fe and Co too low in energy beside many of their compounds, so one that has been made can seem unstable, most of all where that element is among its competing phases."], "values": {"filled_shells": {"Sc 3d": {"electrons_per_atom": 2.0, "centre_eV": -2.25, "lower_mark_eV": -6.7, "upper_mark_eV": -0.3}, "Co 3d": {"electrons_per_atom": 8.0, "centre_eV": -2.12, "lower_mark_eV": -3.8, "upper_mark_eV": -0.8}, "Si 3p": {"electrons_per_atom": 3.1, "centre_eV": -3.53, "lower_mark_eV": -6.8, "upper_mark_eV": -1.2}}, "states_at_the_fermi_level_per_eV_per_atom": 0.54, "mean_states_per_eV_per_atom_in_ranges_from_the_fermi_level": {"−1.5 to 0 eV": 0.69, "−0.3 to 0 eV": 0.56, "0 to 0.3 eV": 0.59, "0 to 1.5 eV": 0.51}, "shares_at_the_fermi_level_percent": {"Sc 3d": 44, "Co 3d": 32, "Si 3p": 16, "the rest": 8}, "states_at_the_fermi_level_per_eV_per_atom_of_its_element": {"Sc 3d": 0.71, "Co 3d": 0.77, "Si 3p": 0.2}}, "structure": {"cell": {"a": 9.893, "b": 3.906, "c": 7.46, "beta": 107.41}, "sites": [["Sc", "2a", 0, 0, 0], ["Sc", "4i", 0.3782, 0, 0.3067], ["Co", "4i", 0.3109, 0, 0.6314], ["Si", "4i", 0.0937, 0, 0.4063], ["Si", "4i", 0.2828, 0, 0.9217]], "relaxed_in": "r²SCAN", "starting_structure": "a calculated one from the Alexandria database"}, "ground_state": {"method": "r²SCAN", "program": "our DFT code", "energy_above_hull_meV_per_atom": 24, "magnetic_order": "none"}, "notes_on_the_results": {"notes": ["Within 1.5 eV of the Fermi level the density of states, per eV and atom and averaged over about 0.1 eV, is highest (1.23) at the lower end of that range. Within 1.5 eV of the Fermi level it is lowest (0.31) at the upper end of that range."]}, "run_times": {"this_property": ["Our DFT code, r²SCAN single point with density of states (9 atoms, 500 k-points, 2,916-point k-mesh for the density of states): 35 s on 16 vCPUs (AMD EPYC)."]}}